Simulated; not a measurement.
{"formula": "Ca2PI", "space_group": "R-3m", "property": "Bader charges", "method": {"name": "r²SCAN+rVV10, with Bader's analysis of the density", "program": "our DFT code", "known_error": "In our tests on over 100 crystals, our DFT code's and VASP's mean charges of an element differed by 0.01 e in the median, and by about 0.3 e at most, in perchlorates, where our DFT code's match a calculation with all the electrons."}, "notes": ["A Bader charge is not an oxidation state: in a salt it's usually smaller, and in an alloy it also counts how the atoms share the space.", "Our own script averages the atoms' charges, and gives any maximum of the density on a bond between two like atoms of a non-metal or metalloid to those atoms.", "The values leave out spin–orbit coupling.", "The remaining notes are on the crystal's structure and ground state.", "The gap in r²SCAN+rVV10 is typically 20 to 30% too narrow, by our tests."], "caution": "The crystal's structure or ground state is in some doubt; see the notes after the results.", "values": {"mean_charges_e": {"Ca": 1.45, "P": -2.05, "I": -0.85}, "mean_basin_volumes_Å3": {"Ca": 14.7, "P": 39.9, "I": 47.6}}, "structure": {"cell": {"a": 4.28, "c": 22.096}, "sites": [["Ca", "6c", 0, 0, 0.2697], ["P", "3a", 0, 0, 0], ["I", "3b", 0, 0, 0.5]], "relaxed_in": "r²SCAN+rVV10", "starting_structure": "a measured one from the Crystallography Open Database"}, "ground_state": {"method": "r²SCAN+rVV10", "program": "our DFT code", "energy_above_hull_meV_per_atom": 0, "magnetic_order": "none"}, "notes_on_the_results": {"notes": ["The remaining notes are on the crystal's structure and ground state.", "Learned potentials relaxed some other structures of this formula and put them higher, and DFT didn't calculate them, so one may still be lower."]}, "run_times": {"this_property": ["Our DFT code, r²SCAN+rVV10 single point with Bader charges (4 atoms, 392 k-points): 8 s on 4 vCPUs (AMD EPYC)."]}}